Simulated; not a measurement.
{"formula": "Mo6GaGe", "space_group": "Pm-3", "property": "Bader charges", "method": {"name": "r²SCAN, with Bader's analysis of the density", "program": "our DFT code", "known_error": "In our tests on over 100 crystals, our DFT code's and VASP's mean charges of an element differed by 0.01 e in the median, and by about 0.3 e at most, in perchlorates, where our DFT code's match a calculation with all the electrons."}, "notes": ["A Bader charge is not an oxidation state: in a salt it's usually smaller, and in an alloy it also counts how the atoms share the space.", "Our own script averages the atoms' charges, and gives any maximum of the density on a bond between two like atoms of a non-metal or metalloid to those atoms.", "Electrons between the atoms, as in an electride, count as an atom's unless the density has a maximum there."], "structure": {"cell": {"a": 4.937}, "sites": [["Mo", "6f", 0.2502, 0, 0.5], ["Ga", "1a", 0, 0, 0], ["Ge", "1b", 0.5, 0.5, 0.5]], "relaxed_in": "r²SCAN", "starting_structure": "a calculated one from the Open Quantum Materials Database"}, "values": {"mean_charges_e": {"Mo": 0.15, "Ga": -0.26, "Ge": -0.65}, "mean_basin_volumes_Å3": {"Mo": 15.2, "Ga": 13.5, "Ge": 15.4}}, "ground_state": {"method": "r²SCAN", "program": "our DFT code", "energy_above_hull_meV_per_atom": 0, "magnetic_order": "none"}, "run_times": {"this_property": ["Our DFT code, r²SCAN single point with Bader charges (8 atoms, 686 k-points): 21 s on 4 vCPUs (AMD EPYC)."]}}